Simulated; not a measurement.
{"property": "core-level binding energies and their shifts (XPS)", "surface": "bare Ta(110)", "species": "O3 (ozone), after a reaction on the surface. It is split into 3 × O (bonded to the surface's Ta). Within the adsorbate 2 O–O bonds opened.", "structure_from": "r²SCAN+rVV10 in our DFT code relaxed it, after a search with a learned potential. That search was for the whole adsorbate and met this product on the way, so other products may lie lower, and the barrier to it wasn't calculated. In that functional it lies at -18.03 eV from the clean slab and the free adsorbate.", "series": ["Core levels of the products of the adsorption of oxidants on bare Ta(110), changing the oxidant", "Core levels of the products of the adsorption of O3 on the close-packed faces of bare metals, changing the metal"], "slab": "The slab was cut from the bulk crystal, with 4 atomic layers. The lowest 2 are held at the bulk's places. Here its cell has 64 Ta and 3 O in all, on 1.23 nm², which makes 0.81 of the added species per nm².", "definition": "A binding energy is the energy that takes one electron out of that atom's core shell, with the other electrons relaxed and the nuclei held, as in the main line of an X-ray photoelectron spectrum (XPS). It counts from the Fermi level. For a shift from a gas, the clean face's work function is added. A shift is this line less the other, so that a positive one is a higher binding energy. Its initial-state part is the change in the depth of the shell's Kohn–Sham level without a hole, and its final-state part is the rest, which is negative where the hole is better screened. Satellites, multiplets and vibrations are left out.", "method": "Plane-wave PAW DFT in VASP 6.6.1, in r²SCAN, RPBE and PBEsol, all on that one structure, with a cutoff of 450 eV, real-space projectors, Gaussian smearing of 0.15 eV, a shifted 3×3 mesh, and the Coulomb kernel cut off across the vacuum. The PAW files are Ta_pv and O. Each energy is the difference of two self-consistent total energies, with and without the hole (ΔSCF). The hole is spherical and has no spin, and the rest of the core is frozen. The runs have no spin. The electron goes to the Fermi level. Our own classical correction, for a charge and its mirror image with the calculated dipole, takes out the repulsion of the hole's periodic images. Charges are Bader's, from critic2, and count the hole's own. They're only a rough guide to a shift, since a hole makes its atom's basin swell, and the border between two atoms of one element moves easily. So a species' gain of Bader electrons overstates what the hole draws from the slab, most of all where its atom is bonded to the surface. A bond here is a distance within about 0.4 Å of the sum of two covalent radii.", "scale": "The calculation gives only differences, so each functional is made to match one measured line of each element, which no shift depends on: O 1s at 539.9 eV in H2O gas (as given by Ozaki et al., 2016); Ta 4f7/2 at 21.6 eV from the Fermi level in tantalum (as given by the X-Ray Data Booklet).", "known_errors": "Our lab check was on faces of metals, clean and with atoms or small molecules. r²SCAN missed 19 measured shifts of the substrate's own top atoms by 0.07 eV on average, or 20% of their mean size (RPBE by 0.06 eV and PBEsol by 0.06 eV), and by 0.1 at most, and had the right sign in 15 of the 15 of 0.2 eV or more. It missed 34 binding energies by 0.20 eV on average, or 0.05% (RPBE by 0.26 eV and PBEsol by 0.27 eV), and by 0.7 at most. In a change of those from one species or surface to another it missed by 0.29 eV, or 23% of the changes' mean size. That met our own marks. On the molecules by which we chose the PAW files, r²SCAN's shifts differed on average from those of all-electron PySCF, whose whole core relaxes, by 0.03 eV for O (2%; 8 molecules; 0.05 eV in the final-state part alone) and 0.19 eV for Ta (6%; 3 molecules; 0.07 eV in the final-state part alone). In tests on Al, Cu or Ru, a line moved by 0.02 eV on average and 0.07 at most with the holes twice as far apart, at the same coverage (6 holes, in PBEsol); by 0.01 eV on average and 0.02 at most with a finer k-mesh (6 holes, in PBEsol); by 0.04 eV on average and 0.14 at most with a cutoff of 600 eV and exact projectors (6 holes, in r²SCAN). At the top of a tall species the holes' distance moved one by 0.11 eV. No thicker slab of a metal was tested. No shift of a surface species from a free molecule was checked against measurements, and such a one also has the error of the face's vacuum level. The lines are for this coverage, and include the field of the species in the other cells. In three PBEsol tests outside metals, a quarter of the coverage moved a line by 0.14 to 0.37 eV, or 14 to 27% of the species' change to the vacuum level. A line also depends on its structure: bonds 0.02 Å shorter moved one molecule's Hf 4f by 0.22 eV.", "substrate": {"about": "Its own lines are of a hole in a supercell of 64 atoms of the bulk crystal, at the slab's calculated lattice. The scales' crystals have lattices of their own, so even a pure metal's line can differ a little from the one that sets its scale.", "binding_energy_eV": {"Ta 4f7/2": {"r²SCAN": 21.57, "RPBE": 21.57, "PBEsol": 21.57}}, "clean_face's_work_function_eV": {"r²SCAN": 4.89, "RPBE": 4.66, "PBEsol": 4.88}, "work_function_with_the_species_in_r²SCAN_eV": 4.72}, "lines": [{"line": "O 1s", "atom": "O1", "which_is": "O, bonded to 3 Ta of the surface", "atoms_like_it_with_itself": 3, "bond_lengths_ang": {"surface Ta": [2.01, 2.05, 2.06]}, "height_over_the_clean_face's_outermost_heavy_atom_ang": 1.1, "binding_energy_eV": {"r²SCAN": 530.53, "RPBE": 530.57, "PBEsol": 530.75}, "shifts": [{"from": "free O3's O bonded to O", "eV": {"r²SCAN": -6.33, "RPBE": -6.35, "PBEsol": -6.14}, "initial-state_part_in_r²SCAN_eV": -1.88, "final-state_part_in_r²SCAN_eV": -4.45}], "in_r²SCAN": {"bader_charge_without_and_with_the_hole_e": [-1.22, -0.8], "species'_gain_of_bader_electrons_with_the_hole": 0.58, "range_of_the_like_atoms'_initial-state_shifts_from_this_one_eV": [-0.04, 0.02], "correction_for_the_hole's_images_already_included_eV": 0.0}}, {"line": "Ta 4f7/2", "atom": "Ta2", "which_is": "surface Ta bonded to 10 Ta, and to 2 O of the species", "atoms_like_it_with_itself": 2, "bond_lengths_ang": {"Ta": "2.82 to 3.51", "species O": [2.05, 2.07]}, "height_over_the_clean_face's_outermost_heavy_atom_ang": 0.1, "binding_energy_eV": {"r²SCAN": 22.6, "RPBE": 22.52, "PBEsol": 22.5}, "shifts": [{"from": "the substrate's own line", "eV": {"r²SCAN": 1.03, "RPBE": 0.95, "PBEsol": 0.93}, "initial-state_part_in_r²SCAN_eV": 1.09, "final-state_part_in_r²SCAN_eV": -0.06}], "in_r²SCAN": {"bader_charge_without_and_with_the_hole_e": [0.73, 0.04], "correction_for_the_hole's_images_already_included_eV": 0.0}}, {"line": "Ta 4f7/2", "atom": "Ta3", "which_is": "surface Ta bonded to 10 Ta, and to O of the species", "atoms_like_it_with_itself": 5, "bond_lengths_ang": {"Ta": "2.81 to 3.31", "species O": [2.01]}, "height_over_the_clean_face's_outermost_heavy_atom_ang": 0.0, "binding_energy_eV": {"r²SCAN": 22.34, "RPBE": 22.28, "PBEsol": 22.28}, "shifts": [{"from": "the substrate's own line", "eV": {"r²SCAN": 0.77, "RPBE": 0.71, "PBEsol": 0.71}, "initial-state_part_in_r²SCAN_eV": 0.84, "final-state_part_in_r²SCAN_eV": -0.07}], "in_r²SCAN": {"bader_charge_without_and_with_the_hole_e": [0.4, -0.27], "range_of_the_like_atoms'_initial-state_shifts_from_this_one_eV": [-0.09, 0.03], "correction_for_the_hole's_images_already_included_eV": 0.0}}], "agreement_of_the_functionals": {"shifts_whose_sign_they_agree_on": 3, "shifts_whose_sign_they_disagree_on": 0, "their_mean_span": "0.12 eV, or 5% of the shifts' mean size"}, "clean_face's_top_atoms'_binding_energies_in_r²SCAN_eV": ["Ta bonded to 10 Ta, 0.0 Å deep: 21.91", "Ta bonded to 14 Ta, 2.2 Å deep: 21.58"], "structure": {"about": "In Å, with z along the outward normal. The atoms with lines are numbered, and the rest of the species and the slab's nearest atoms follow.", "cell_ang": [[11.41, 0.0, 0.0], [-3.803, 10.757, 0.0], [0.0, 0.0, 19.0]], "atoms": ["O1 0.00 0.00 0.00", "Ta2 0.49 1.70 -1.04", "Ta3 -3.51 4.66 -1.10", "O -1.00 2.71 -0.02", "O -2.02 5.44 -0.01", "Ta -1.51 -0.75 -1.08", "Ta -2.51 1.97 -1.12", "Ta -0.50 4.42 -1.03", "Ta -1.54 7.12 -1.06", "Ta 1.48 -0.97 -1.05", "Ta -2.53 5.94 -3.41", "Ta 3.31 1.86 -1.13", "Ta -0.62 0.57 -3.40", "Ta -4.52 7.32 -1.24", "Ta -4.45 3.25 -3.41", "Ta -6.37 4.67 -1.14", "Ta 1.27 3.25 -3.35", "Ta 2.24 0.56 -3.35", "Ta -5.37 1.99 -1.14", "Ta -5.41 5.95 -3.41", "Ta -1.58 3.26 -3.40", "Ta 2.30 4.55 -1.15"]}, "run_times": ["the ground state of a slab in VASP, in PBEsol and then RPBE and then r²SCAN (67 atoms): 1,098 s on 16 vCPUs (AMD EPYC).", "a core hole of a slab in VASP, in PBEsol and then RPBE and then r²SCAN, 3 runs (67 atoms): 1,672 to 2,894 s each on 16 vCPUs (AMD EPYC)."]}